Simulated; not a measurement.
{"series": "on hydroxylated monoclinic ZrO₂(-111), with 4.5 bridging OH per nm²: first a precursor of Al binds at O–H and loses Me as CH₄; and in this step H₂O replaces the grafted group's Me with OH, releasing CH₄", "what_changes": "the rest of the precursor", "about": "These values are gathered from the members' own records, and the series may have further members that aren't given here. A pair of members is compared in the methods that have both. The methods disagree on it if two put it in opposite orders, each by more than any stated margin, and it's otherwise too close to tell if one is within that margin. Signs are counted likewise. A percentage is null where the mean size is within the margin. Agreement between methods doesn't show that they're right.", "quantities": [{"quantity": "the barrier from the lowest earlier minimum on the surface to the saddle, in eV", "methods_and_checks": ["Plane-wave PAW DFT on slabs in VASP 6.6.1, with no zero-point terms. A learned potential proposed the structures, r²SCAN+rVV10 converged them, and any other method is a single point on those. This sort of step missed our check against measurements. Against 4 measured apparent activation energies, of silanes with silica's OH and of water with Al–CH₃, with zero-point terms added, r²SCAN+rVV10 was off by 0.27 eV on average (31% of their mean size), and too low in 2. On the same structures the error was 0.26 eV (30%) in HSE06-D3(BJ), 0.28 eV (33%) in rev-vdW-DF2, 0.48 eV (56%) in RPBE. Of 5 differences over 0.3 eV between those cases, r²SCAN+rVV10 had the right sign in 3, and was off by 0.45 eV (55%) on average. One reference was measured in supercritical CO₂, and one is our slope through two measured rates. No barrier of a metal precursor, or on a nitride, was checked. As a rough test of energies, one molecule's ligand exchanges in r²SCAN+rVV10 released this share of a whole cycle's measured heat, which includes the film's condensation: 72% for Al₂O₃. These checks, and any counts of repeated searches, are from calculations in our DFT code, another code. On our DFT code's structures for 81 cases, VASP's barriers and energies differed from that code's by a mean 0.016 eV in r²SCAN+rVV10 (1.4% of their mean size), by 0.009 eV or less in HSE06-D3(BJ) and RPBE (under 1%), and by 0.031 eV in rev-vdW-DF2 (3%). In the 38 quickest of 64 cases that were repeated whole, r²SCAN+rVV10's values differed by a median 0.013 eV (1%). But three of those searches ended with another path or site, and had values up to fourfold, or 1.5 eV, apart. RPBE has no dispersion term, so can put a state that dispersion binds, as it does a large adsorbed molecule, far too high. The methods' agreement is therefore also counted without it."], "members": [{"member": "AlMe₂(OiPr) monomer", "note": "Its own record lists a doubt. It counts from the gas bound at another site.", "r²SCAN+rVV10": 1.28, "HSE06-D3(BJ)": 1.43, "rev-vdW-DF2": 1.29, "RPBE": 1.5}, {"member": "AlMe₂Cl monomer", "note": "Its own record lists a doubt. It counts from the gas bound at another site.", "r²SCAN+rVV10": 1.36, "HSE06-D3(BJ)": 1.46, "rev-vdW-DF2": 1.35, "RPBE": 1.32}], "agreement": {"margin": 0.03, "all methods but RPBE": {"on_each_member's_sign": {"agree": 2, "disagree": 0}, "on_each_pair's_order": {"agree": 0, "disagree": 0, "too_close_to_tell": 1}}, "all methods": {"on_each_member's_sign": {"agree": 2, "disagree": 0}, "on_each_pair's_order": {"agree": 0, "disagree": 1}}, "HSE06-D3(BJ) against r²SCAN+rVV10": {"on_each_member's_sign": {"agree": 2, "disagree": 0}, "on_each_pair's_order": {"agree": 0, "disagree": 0, "too_close_to_tell": 1}, "mean_difference": 0.125, "mean_absolute_difference_as_percent_of_the_mean_size": 9.5, "mean_absolute_difference_in_changes_between_members_as_percent_of_their_mean_size": 62.5}, "rev-vdW-DF2 against r²SCAN+rVV10": {"on_each_member's_sign": {"agree": 2, "disagree": 0}, "on_each_pair's_order": {"agree": 1, "disagree": 0}, "mean_difference": 0.0, "mean_absolute_difference_as_percent_of_the_mean_size": 0.8, "mean_absolute_difference_in_changes_between_members_as_percent_of_their_mean_size": 25.0}, "RPBE against r²SCAN+rVV10": {"on_each_member's_sign": {"agree": 2, "disagree": 0}, "on_each_pair's_order": {"agree": 0, "disagree": 1}, "mean_difference": 0.09, "mean_absolute_difference_as_percent_of_the_mean_size": 9.8, "mean_absolute_difference_in_changes_between_members_as_percent_of_their_mean_size": 325.0}}}, {"quantity": "the largest rise on the whole way from the reactants to the products, any desorption included, in eV", "methods_and_checks": ["Plane-wave PAW DFT on slabs in VASP 6.6.1, with no zero-point terms. A learned potential proposed the structures, r²SCAN+rVV10 converged them, and any other method is a single point on those. This sort of step missed our check against measurements. Against 4 measured apparent activation energies, of silanes with silica's OH and of water with Al–CH₃, with zero-point terms added, r²SCAN+rVV10 was off by 0.27 eV on average (31% of their mean size), and too low in 2. On the same structures the error was 0.26 eV (30%) in HSE06-D3(BJ), 0.28 eV (33%) in rev-vdW-DF2, 0.48 eV (56%) in RPBE. Of 5 differences over 0.3 eV between those cases, r²SCAN+rVV10 had the right sign in 3, and was off by 0.45 eV (55%) on average. One reference was measured in supercritical CO₂, and one is our slope through two measured rates. No barrier of a metal precursor, or on a nitride, was checked. As a rough test of energies, one molecule's ligand exchanges in r²SCAN+rVV10 released this share of a whole cycle's measured heat, which includes the film's condensation: 72% for Al₂O₃. These checks, and any counts of repeated searches, are from calculations in our DFT code, another code. On our DFT code's structures for 81 cases, VASP's barriers and energies differed from that code's by a mean 0.016 eV in r²SCAN+rVV10 (1.4% of their mean size), by 0.009 eV or less in HSE06-D3(BJ) and RPBE (under 1%), and by 0.031 eV in rev-vdW-DF2 (3%). In the 38 quickest of 64 cases that were repeated whole, r²SCAN+rVV10's values differed by a median 0.013 eV (1%). But three of those searches ended with another path or site, and had values up to fourfold, or 1.5 eV, apart. RPBE has no dispersion term, so can put a state that dispersion binds, as it does a large adsorbed molecule, far too high. The methods' agreement is therefore also counted without it."], "members": [{"member": "AlMe₂(OiPr) monomer", "note": "Its own record lists a doubt. It counts from the gas bound at another site.", "r²SCAN+rVV10": 1.28, "HSE06-D3(BJ)": 1.43, "rev-vdW-DF2": 1.29, "RPBE": 1.5}, {"member": "AlMe₂Cl monomer", "note": "Its own record lists a doubt. It counts from the gas bound at another site.", "r²SCAN+rVV10": 1.36, "HSE06-D3(BJ)": 1.46, "rev-vdW-DF2": 1.35, "RPBE": 1.32}], "agreement": {"margin": 0.03, "all methods but RPBE": {"on_each_member's_sign": {"agree": 2, "disagree": 0}, "on_each_pair's_order": {"agree": 0, "disagree": 0, "too_close_to_tell": 1}}, "all methods": {"on_each_member's_sign": {"agree": 2, "disagree": 0}, "on_each_pair's_order": {"agree": 0, "disagree": 1}}, "HSE06-D3(BJ) against r²SCAN+rVV10": {"on_each_member's_sign": {"agree": 2, "disagree": 0}, "on_each_pair's_order": {"agree": 0, "disagree": 0, "too_close_to_tell": 1}, "mean_difference": 0.125, "mean_absolute_difference_as_percent_of_the_mean_size": 9.5, "mean_absolute_difference_in_changes_between_members_as_percent_of_their_mean_size": 62.5}, "rev-vdW-DF2 against r²SCAN+rVV10": {"on_each_member's_sign": {"agree": 2, "disagree": 0}, "on_each_pair's_order": {"agree": 1, "disagree": 0}, "mean_difference": 0.0, "mean_absolute_difference_as_percent_of_the_mean_size": 0.8, "mean_absolute_difference_in_changes_between_members_as_percent_of_their_mean_size": 25.0}, "RPBE against r²SCAN+rVV10": {"on_each_member's_sign": {"agree": 2, "disagree": 0}, "on_each_pair's_order": {"agree": 0, "disagree": 1}, "mean_difference": 0.09, "mean_absolute_difference_as_percent_of_the_mean_size": 9.8, "mean_absolute_difference_in_changes_between_members_as_percent_of_their_mean_size": 325.0}}}, {"quantity": "the saddle's energy from the gas, in eV", "methods_and_checks": ["Plane-wave PAW DFT on slabs in VASP 6.6.1, with no zero-point terms. A learned potential proposed the structures, r²SCAN+rVV10 converged them, and any other method is a single point on those. This sort of step missed our check against measurements. Against 4 measured apparent activation energies, of silanes with silica's OH and of water with Al–CH₃, with zero-point terms added, r²SCAN+rVV10 was off by 0.27 eV on average (31% of their mean size), and too low in 2. On the same structures the error was 0.26 eV (30%) in HSE06-D3(BJ), 0.28 eV (33%) in rev-vdW-DF2, 0.48 eV (56%) in RPBE. Of 5 differences over 0.3 eV between those cases, r²SCAN+rVV10 had the right sign in 3, and was off by 0.45 eV (55%) on average. One reference was measured in supercritical CO₂, and one is our slope through two measured rates. No barrier of a metal precursor, or on a nitride, was checked. As a rough test of energies, one molecule's ligand exchanges in r²SCAN+rVV10 released this share of a whole cycle's measured heat, which includes the film's condensation: 72% for Al₂O₃. These checks, and any counts of repeated searches, are from calculations in our DFT code, another code. On our DFT code's structures for 81 cases, VASP's barriers and energies differed from that code's by a mean 0.016 eV in r²SCAN+rVV10 (1.4% of their mean size), by 0.009 eV or less in HSE06-D3(BJ) and RPBE (under 1%), and by 0.031 eV in rev-vdW-DF2 (3%). In the 38 quickest of 64 cases that were repeated whole, r²SCAN+rVV10's values differed by a median 0.013 eV (1%). But three of those searches ended with another path or site, and had values up to fourfold, or 1.5 eV, apart. RPBE has no dispersion term, so can put a state that dispersion binds, as it does a large adsorbed molecule, far too high. The methods' agreement is therefore also counted without it."], "members": [{"member": "AlMe₂(OiPr) monomer", "note": "Its own record lists a doubt.", "r²SCAN+rVV10": 0.02, "HSE06-D3(BJ)": 0.2, "rev-vdW-DF2": 0.16, "RPBE": 0.84}, {"member": "AlMe₂Cl monomer", "note": "Its own record lists a doubt.", "r²SCAN+rVV10": 0.0, "HSE06-D3(BJ)": 0.16, "rev-vdW-DF2": 0.12, "RPBE": 0.65}], "agreement": {"margin": 0.03, "all methods but RPBE": {"on_each_member's_sign": {"agree": 0, "disagree": 0, "too_close_to_tell": 2}, "on_each_pair's_order": {"agree": 0, "disagree": 0, "too_close_to_tell": 1}}, "all methods": {"on_each_member's_sign": {"agree": 0, "disagree": 0, "too_close_to_tell": 2}, "on_each_pair's_order": {"agree": 0, "disagree": 0, "too_close_to_tell": 1}}, "HSE06-D3(BJ) against r²SCAN+rVV10": {"on_each_member's_sign": {"agree": 0, "disagree": 0, "too_close_to_tell": 2}, "on_each_pair's_order": {"agree": 0, "disagree": 0, "too_close_to_tell": 1}, "mean_difference": 0.17, "mean_absolute_difference_as_percent_of_the_mean_size": null, "mean_absolute_difference_in_changes_between_members_as_percent_of_their_mean_size": null}, "rev-vdW-DF2 against r²SCAN+rVV10": {"on_each_member's_sign": {"agree": 0, "disagree": 0, "too_close_to_tell": 2}, "on_each_pair's_order": {"agree": 0, "disagree": 0, "too_close_to_tell": 1}, "mean_difference": 0.13, "mean_absolute_difference_as_percent_of_the_mean_size": null, "mean_absolute_difference_in_changes_between_members_as_percent_of_their_mean_size": null}, "RPBE against r²SCAN+rVV10": {"on_each_member's_sign": {"agree": 0, "disagree": 0, "too_close_to_tell": 2}, "on_each_pair's_order": {"agree": 0, "disagree": 0, "too_close_to_tell": 1}, "mean_difference": 0.735, "mean_absolute_difference_as_percent_of_the_mean_size": null, "mean_absolute_difference_in_changes_between_members_as_percent_of_their_mean_size": null}}}, {"quantity": "the adsorption energy, in eV", "methods_and_checks": ["Plane-wave PAW DFT on slabs in VASP 6.6.1, with no zero-point terms. A learned potential proposed the structures, r²SCAN+rVV10 converged them, and any other method is a single point on those. This sort of step missed our check against measurements. Against 4 measured apparent activation energies, of silanes with silica's OH and of water with Al–CH₃, with zero-point terms added, r²SCAN+rVV10 was off by 0.27 eV on average (31% of their mean size), and too low in 2. On the same structures the error was 0.26 eV (30%) in HSE06-D3(BJ), 0.28 eV (33%) in rev-vdW-DF2, 0.48 eV (56%) in RPBE. Of 5 differences over 0.3 eV between those cases, r²SCAN+rVV10 had the right sign in 3, and was off by 0.45 eV (55%) on average. One reference was measured in supercritical CO₂, and one is our slope through two measured rates. No barrier of a metal precursor, or on a nitride, was checked. As a rough test of energies, one molecule's ligand exchanges in r²SCAN+rVV10 released this share of a whole cycle's measured heat, which includes the film's condensation: 72% for Al₂O₃. These checks, and any counts of repeated searches, are from calculations in our DFT code, another code. On our DFT code's structures for 81 cases, VASP's barriers and energies differed from that code's by a mean 0.016 eV in r²SCAN+rVV10 (1.4% of their mean size), by 0.009 eV or less in HSE06-D3(BJ) and RPBE (under 1%), and by 0.031 eV in rev-vdW-DF2 (3%). In the 38 quickest of 64 cases that were repeated whole, r²SCAN+rVV10's values differed by a median 0.013 eV (1%). But three of those searches ended with another path or site, and had values up to fourfold, or 1.5 eV, apart. RPBE has no dispersion term, so can put a state that dispersion binds, as it does a large adsorbed molecule, far too high. The methods' agreement is therefore also counted without it."], "members": [{"member": "AlMe₂(OiPr) monomer", "note": "Its own record lists a doubt. In its adsorbed state a bond of the surface's own has already changed.", "r²SCAN+rVV10": -1.26, "HSE06-D3(BJ)": -1.24, "rev-vdW-DF2": -1.13, "RPBE": -0.66}, {"member": "AlMe₂Cl monomer", "note": "Its own record lists a doubt.", "r²SCAN+rVV10": -1.36, "HSE06-D3(BJ)": -1.3, "rev-vdW-DF2": -1.24, "RPBE": -0.67}], "agreement": {"margin": 0.03, "all methods but RPBE": {"on_each_member's_sign": {"agree": 2, "disagree": 0}, "on_each_pair's_order": {"agree": 1, "disagree": 0}}, "all methods": {"on_each_member's_sign": {"agree": 2, "disagree": 0}, "on_each_pair's_order": {"agree": 0, "disagree": 0, "too_close_to_tell": 1}}, "HSE06-D3(BJ) against r²SCAN+rVV10": {"on_each_member's_sign": {"agree": 2, "disagree": 0}, "on_each_pair's_order": {"agree": 1, "disagree": 0}, "mean_difference": 0.04, "mean_absolute_difference_as_percent_of_the_mean_size": 3.1, "mean_absolute_difference_in_changes_between_members_as_percent_of_their_mean_size": 40.0}, "rev-vdW-DF2 against r²SCAN+rVV10": {"on_each_member's_sign": {"agree": 2, "disagree": 0}, "on_each_pair's_order": {"agree": 1, "disagree": 0}, "mean_difference": 0.125, "mean_absolute_difference_as_percent_of_the_mean_size": 9.5, "mean_absolute_difference_in_changes_between_members_as_percent_of_their_mean_size": 10.0}, "RPBE against r²SCAN+rVV10": {"on_each_member's_sign": {"agree": 2, "disagree": 0}, "on_each_pair's_order": {"agree": 0, "disagree": 0, "too_close_to_tell": 1}, "mean_difference": 0.645, "mean_absolute_difference_as_percent_of_the_mean_size": 49.2, "mean_absolute_difference_in_changes_between_members_as_percent_of_their_mean_size": 90.0}}}, {"quantity": "the reaction energy, in eV", "methods_and_checks": ["Plane-wave PAW DFT on slabs in VASP 6.6.1, with no zero-point terms. A learned potential proposed the structures, r²SCAN+rVV10 converged them, and any other method is a single point on those. This sort of step missed our check against measurements. Against 4 measured apparent activation energies, of silanes with silica's OH and of water with Al–CH₃, with zero-point terms added, r²SCAN+rVV10 was off by 0.27 eV on average (31% of their mean size), and too low in 2. On the same structures the error was 0.26 eV (30%) in HSE06-D3(BJ), 0.28 eV (33%) in rev-vdW-DF2, 0.48 eV (56%) in RPBE. Of 5 differences over 0.3 eV between those cases, r²SCAN+rVV10 had the right sign in 3, and was off by 0.45 eV (55%) on average. One reference was measured in supercritical CO₂, and one is our slope through two measured rates. No barrier of a metal precursor, or on a nitride, was checked. As a rough test of energies, one molecule's ligand exchanges in r²SCAN+rVV10 released this share of a whole cycle's measured heat, which includes the film's condensation: 72% for Al₂O₃. These checks, and any counts of repeated searches, are from calculations in our DFT code, another code. On our DFT code's structures for 81 cases, VASP's barriers and energies differed from that code's by a mean 0.016 eV in r²SCAN+rVV10 (1.4% of their mean size), by 0.009 eV or less in HSE06-D3(BJ) and RPBE (under 1%), and by 0.031 eV in rev-vdW-DF2 (3%). In the 38 quickest of 64 cases that were repeated whole, r²SCAN+rVV10's values differed by a median 0.013 eV (1%). But three of those searches ended with another path or site, and had values up to fourfold, or 1.5 eV, apart. RPBE has no dispersion term, so can put a state that dispersion binds, as it does a large adsorbed molecule, far too high. The methods' agreement is therefore also counted without it."], "members": [{"member": "AlMe₂(OiPr) monomer", "note": "Its own record lists a doubt.", "r²SCAN+rVV10": -1.7, "HSE06-D3(BJ)": -1.52, "rev-vdW-DF2": -1.56, "RPBE": -1.36}, {"member": "AlMe₂Cl monomer", "note": "Its own record lists a doubt.", "r²SCAN+rVV10": -1.82, "HSE06-D3(BJ)": -1.64, "rev-vdW-DF2": -1.68, "RPBE": -1.53}], "agreement": {"margin": 0.03, "all methods but RPBE": {"on_each_member's_sign": {"agree": 2, "disagree": 0}, "on_each_pair's_order": {"agree": 1, "disagree": 0}}, "all methods": {"on_each_member's_sign": {"agree": 2, "disagree": 0}, "on_each_pair's_order": {"agree": 1, "disagree": 0}}, "HSE06-D3(BJ) against r²SCAN+rVV10": {"on_each_member's_sign": {"agree": 2, "disagree": 0}, "on_each_pair's_order": {"agree": 1, "disagree": 0}, "mean_difference": 0.18, "mean_absolute_difference_as_percent_of_the_mean_size": 10.2, "mean_absolute_difference_in_changes_between_members_as_percent_of_their_mean_size": 0.0}, "rev-vdW-DF2 against r²SCAN+rVV10": {"on_each_member's_sign": {"agree": 2, "disagree": 0}, "on_each_pair's_order": {"agree": 1, "disagree": 0}, "mean_difference": 0.14, "mean_absolute_difference_as_percent_of_the_mean_size": 8.0, "mean_absolute_difference_in_changes_between_members_as_percent_of_their_mean_size": 0.0}, "RPBE against r²SCAN+rVV10": {"on_each_member's_sign": {"agree": 2, "disagree": 0}, "on_each_pair's_order": {"agree": 1, "disagree": 0}, "mean_difference": 0.315, "mean_absolute_difference_as_percent_of_the_mean_size": 17.9, "mean_absolute_difference_in_changes_between_members_as_percent_of_their_mean_size": 41.7}}}]}